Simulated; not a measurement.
{"formula": "K3LuV2O8", "space_group": "P-3m1", "property": "effective masses", "method": {"name": "r²SCAN without spin–orbit coupling or phonons, as the bare bands' conductivity masses, averaged over each edge's carriers at 300 K", "program": "The DFT code and BoltzTraP2 26.3.1", "known_error": "We have no test on bands as narrow as its holes', whose masses depend strongly on the functional, and whose real carriers often hop as small polarons, while in our tests the electrons' masses of 12 semiconductors were 8% off HSE06's."}, "notes": ["A carrier's mass is the harmonic mean over directions.", "The distance to the next band is the least at one k-point, among the states within 0.1 eV of the edge.", "r²SCAN puts lutetium's filled 4f level too high, so it may form the valence top here or mix into it, where a real crystal's doesn't.", "The remaining notes are on the crystal's structure and ground state.", "In a chromate or an alkali metal's vanadate, the gap in r²SCAN can be too wide, as four were by 15 to 23% in our tests."], "structure": {"cell": {"a": 5.866, "c": 7.486}, "sites": [["K", "1a", 0, 0, 0], ["K", "2d", "1/3", "2/3", 0.3179], ["Lu", "1b", 0, 0, 0.5], ["V", "2d", "1/3", "2/3", 0.7573], ["O", "2d", "1/3", "2/3", 0.9769], ["O", "6i", 0.1736, 0.8264, 0.6752]], "relaxed_in": "r²SCAN", "starting_structure": "a measured one from the Crystallography Open Database"}, "values": {"electron_mass_mₑ": 1.9, "electron_masses_by_direction_mₑ": {"in the ab plane": 1.5, "along c": 3.6}, "electron_density_of_states_mass_mₑ": 2.9, "effective_density_of_conduction_states_at_300_K_per_cm3": 1.3e+20, "conduction_bottom_at": "Γ", "distance_to_the_next_conduction_band_eV": 0.0, "hole_mass_mₑ": 4.5, "hole_masses_by_direction_mₑ": {"in the ab plane": 4.6, "along c": 4.2}, "hole_density_of_states_mass_mₑ": 11, "effective_density_of_valence_states_at_300_K_per_cm3": 9.5e+20, "valence_top_at": "M", "distance_to_the_next_valence_band_eV": 0.0}, "ground_state": {"method": "r²SCAN", "program": "dft", "energy_above_hull_meV_per_atom": 0, "magnetic_order": "none"}, "notes_on_the_results": {"notes": ["Two bands meet at the conduction bottom."]}, "run_times": {"this_property": ["r²SCAN single point with band energies, 2 runs (14 atoms, 48 k-points): 5 s (bands at 1 k-point) and 15 s (bands at 38 k-points) on 4 vCPUs (AMD EPYC).", "r²SCAN single point with band energies, 4 runs (14 atoms, 48 k-points): from 8 s (bands at 320 k-points) to 14 s (bands at 233 k-points) on 16 vCPUs (AMD EPYC), summing to 46 s.", "BoltzTraP2, band interpolation and Boltzmann transport (14 atoms, 9 bands, 490 irreducible k-points): 7 s on 4 vCPUs (AMD EPYC).", "Together these used 14 vCPU-minutes."]}}